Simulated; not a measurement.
{"formula": "Rb2BaInSb2", "space_group": "Pmc2_1", "property": "orbital make-up of the electronic states", "method": {"name": "r²SCAN+rVV10, with Löwdin's projections of the states", "program": "our DFT code", "known_error": "In our tests on 61 crystals, our DFT code and VASP agreed within 0.05 eV on a centre and 1 point on a share nine times in ten, but another choice of orbitals often changes a share by 10 to 60% of itself, and typically moves a centre by 0.1 eV, or by 0.3 for an early metal's d and 0.7 for a metal's p."}, "notes": ["Our DFT code projects the states on free atoms' orbitals, made orthogonal by Löwdin's method, and our own script averages over energy, so counts and shares are approximate.", "A shell's centre is the mean energy of the middle 80% of its filled states, over all its element's atoms, and its marks are the means around their 10% and 90% points. Its count includes its share of the bonds, so a formally empty shell has one too.", "Energies are from the Fermi level, and states are counted down to −17 eV. A shell may have gaps between its marks, so its centre is a mean and needn't be a level. Weight in a distant band can pull a mark far out, and the centre too.", "Densities of states are of both spins, and are converged to about 5%, except beside narrow peaks and in dips. Those at the Fermi level are averaged over about 0.1 eV, so beside a steep edge they take in its tail.", "The empty d shell of Rb isn't projected on, though those of Ca, Sr and Ba are. So the other atoms' figures take in part of that weight, and can read up to about a fifth higher than they would beside one of those three.", "The rest of the states lies in shells that aren't named, such as most elements' outer s, or in no orbital, as between the atoms. Most metals' empty p shells aren't projected on, so their neighbours' counts and shares take in part of that weight.", "The empty d shell of Ba is projected on for the shares, and not for the counts.", "The d shell of Ba is wide enough to take in part of the neighbours' states, so its weight at the Fermi level can be too high.", "These states are calculated without spin–orbit coupling, which would split Ba 5p, In 5p, Rb 4p and Sb 5p."], "values": {"filled_shells": {"Rb 4p": {"electrons_per_atom": 6.0, "centre_eV": -12.97, "lower_mark_eV": -13.2, "upper_mark_eV": -12.8}, "Ba 5p": {"electrons_per_atom": 6.0, "centre_eV": -13.99, "lower_mark_eV": -14.1, "upper_mark_eV": -13.7}, "In 5s": {"electrons_per_atom": 1.4, "centre_eV": -5.51, "lower_mark_eV": -9.3, "upper_mark_eV": -2.2}, "In 5p": {"electrons_per_atom": 2.1, "centre_eV": null, "lower_mark_eV": null, "upper_mark_eV": -0.8}, "Sb 5s": {"electrons_per_atom": 1.7, "centre_eV": -8.92, "lower_mark_eV": -9.5, "upper_mark_eV": -6.6}, "Sb 5p": {"electrons_per_atom": 4.3, "centre_eV": -1.87, "lower_mark_eV": -3.9, "upper_mark_eV": -1.0}}, "states_at_the_fermi_level_per_eV_per_atom": 0.25, "mean_states_per_eV_per_atom_in_ranges_from_the_fermi_level": {"−1.5 to 0 eV": 0.42, "−0.3 to 0 eV": 0.25, "0 to 0.3 eV": 0.24, "0 to 1.5 eV": 0.34}, "shares_at_the_fermi_level_percent": {"Sb 5p": 42, "In 5p": 16, "In 5s": 15, "Ba 5d": 10, "Sb 5s": 3, "the rest": 13}, "states_at_the_fermi_level_per_eV_per_atom_of_its_element": {"Ba 5d": 0.16, "In 5s": 0.23, "In 5p": 0.25, "Sb 5s": 0.023, "Sb 5p": 0.32}}, "structure": {"cell": {"a": 4.912, "b": 10.015, "c": 9.524}, "sites": [["Rb", "2a", 0, 0.176, 0], ["Rb", "2b", 0.5, 0.0809, 0.3255], ["Ba", "2a", 0, 0.4572, 0.3909], ["In", "2b", 0.5, 0.3169, 0.7126], ["Sb", "2a", 0, 0.1731, 0.6154], ["Sb", "2b", 0.5, 0.4095, 0.12]], "relaxed_in": "r²SCAN+rVV10", "starting_structure": "a calculated one from the Alexandria database"}, "ground_state": {"method": "r²SCAN+rVV10", "program": "our DFT code", "energy_above_hull_meV_per_atom": 28, "magnetic_order": "none"}, "notes_on_the_results": {"notes": ["Part of In 5p lies far down, among the s bands, which pull its lower mark down to −9.4 eV, and can pull its centre too, which comes out at −3.16 eV, so neither is given as a value.", "Within 1.5 eV of the Fermi level the density of states, per eV and atom and averaged over about 0.1 eV, is highest (1.25) at the lower end of that range. Within 1.5 eV of the Fermi level it is lowest (0.13) at +0.75 eV."]}, "run_times": {"this_property": ["Our DFT code, r²SCAN+rVV10 single point with density of states, 2 runs (12 atoms, 112 k-points, 686-point k-mesh for the density of states): 58 s to 2.9 min each on 16 vCPUs.", "Of these, the runs added for the analysis of the shells (methods run: r²SCAN+rVV10) used 47 vCPU-minutes.", "Of these, the runs added for the analysis of the Fermi level (methods run: r²SCAN+rVV10) used 15 vCPU-minutes.", "A calculation may also rest on runs that weren't added for it."]}}